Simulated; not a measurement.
{"title": "Li dissolved in TiC", "series": ["Guests in TiC, between the sites", "Guests in TiC, on the Ti site", "Li in conducting carbides, between the sites", "Li in conducting carbides, on a metal's site"], "method": "Plane-wave PAW DFT in our DFT code, in a neutral periodic cell of the ideal crystal, of fixed size, at 0 K, with no zero-point energy or spin–orbit coupling. The learned potentials PET-MAD-S 1.6 and PET-OMat-S 1.0 proposed starting structures, and give none of the values. r²SCAN relaxed them with quicker settings: a 2×2×2 k-mesh, a smearing of 0.2 eV, coarser grids, larger cores for a host's late metals, and plane waves that fade out around 390 eV. r²SCAN's energies are single points at those structures, on a 6×6×6 mesh (interpolated from a coarser one) with that cutoff at 390 eV and a search for lower electronic and magnetic states, and are extrapolated from a smearing of 0.1 eV to none. PBEsol, RPBE and optB86b-vdW gave single points on the coarse mesh, with spin only where r²SCAN has moments and with those structures stretched to each one's own lattice, and take r²SCAN's correction for the mesh.", "definitions": "A solution energy is that of putting one guest atom in the crystal, and is positive where that costs energy. The guest comes from body-centred cubic Li. A removed host atom goes to a reservoir at either of two limits. Each is where the host meets that pure element (hexagonal close-packed Ti; diamond) or, if that comes first, where the other element's vacancies cost nothing. Each method has its own limits, which are named as in r²SCAN. These are outer bounds, which ignore antisites, the host's other compounds and any that the guest would form. A relaxation volume is by how much the defect would swell a free crystal, from the cell's pressure. The strain energy is roughly what that swelling would take off the solution energy, and hasn't been taken off. A route's highest saddle includes the making of any vacancy, and so is its activation energy in equilibrium, along its easiest direction. Routes and sites that aren't listed aren't compared, and may be lower.", "known_errors": "These solution energies haven't been checked against measurements. Interstitials' barriers in compounds haven't been checked against measurements. In compounds, activation energies were on average 51% off the measured ones, and 9 of 10 were too high. That misses our mark for the values. In tests, a final mesh 1.6 times as dense moved 9 solution energies by 0.03 eV on average (0.9% of their size, and 0.06 eV at most). Cells of twice the size moved 15 solution energies by 0.05 eV on average (1.4% of their size, and 0.19 eV at most). VASP in our DFT code's place moved 9 solution energies by 0.01 eV on average (0.3% of their size, and 0.03 eV at most).", "doubts": ["Some of these results are doubtful; see the notes after them."], "host": {"name": "TiC", "structure": "rock salt", "space_group": "Fm-3m (225)", "r²SCAN lattice constants, Å": [4.328, 4.328, 4.328], "r²SCAN bulk modulus, GPa": 263, "supercell": "128 sites, at least 12.24 Å from their images", "formation energy, eV per atom": {"r²SCAN": -1.04, "PBEsol": -0.93, "RPBE": -0.88, "optB86b-vdW": -0.97}, "r²SCAN mean Bader charges, e": {"Ti": 1.79, "C": -1.79}, "r²SCAN chemical potentials, in eV from the pure elements'": {"Ti-rich (where C vacancies cost nothing)": {"Ti": -1.29, "C": -0.8}, "C-rich": {"Ti": -2.09, "C": 0.0}}}, "sites": {"on the Ti site": {"solution energy, eV": {"against pure Ti": {"r²SCAN": 6.02, "PBEsol": 5.89, "RPBE": 5.37, "optB86b-vdW": 5.99}, "Ti-rich (where C vacancies cost nothing)": {"r²SCAN": 4.74, "PBEsol": 4.71, "RPBE": 4.11, "optB86b-vdW": 4.92}, "C-rich": {"r²SCAN": 3.93, "PBEsol": 4.04, "RPBE": 3.61, "optB86b-vdW": 4.06}}, "agreement": "r²SCAN, PBEsol, RPBE and optB86b-vdW put its value against pure Ti from 5.37 to 6.02 eV, a spread of 11% of r²SCAN's value.", "in r²SCAN": {"guest's nearest atoms' distances, Å": {"C": [1.89, 2.02, 2.02, 2.02, 2.31, 2.31]}, "guest's Bader charge, e": 0.84, "guest's Bader volume, Å³": 2.5, "guest's moment, μB": 0.0, "relaxation volume, Å³": 4.9, "those distances in the perfect crystal, Å": {"C": [2.16, 2.16, 2.16, 2.16, 2.16, 2.16]}, "guest's distance from the site, Å": 0.49, "largest move of a host atom, Å": 1.98, "strain energy of the fixed cell, eV": 0.02, "atoms around the guest (x y z from it, Å)": "C -1.17 1.17 0.92; C -0.28 0.28 -1.98; C -0.27 -1.98 0.31; C 1.98 0.27 0.31; C -0.41 2.24 0.36; C -2.24 0.42 0.35; Ti 1.88 -1.88 0.29; Ti 1.88 0.28 -1.89; Ti -0.28 -1.88 -1.89; Ti 1.91 2.39 0.30; Ti -2.39 -1.91 0.30; Ti -0.29 2.41 -1.92; Ti -2.41 0.29 -1.92; Ti -0.27 -2.03 2.42; Ti 2.03 0.27 2.42; C 1.87 -1.87 -1.88"}}, "added, as an interstitial": {"solution energy, eV": {"r²SCAN": 3.76, "PBEsol": 3.87, "RPBE": 3.81, "optB86b-vdW": 3.8}, "agreement": "r²SCAN, PBEsol, RPBE and optB86b-vdW put it from 3.76 to 3.87 eV, a spread of 3% of r²SCAN's value.", "in r²SCAN": {"form": "The guest lies off the sites, 1.87 Å from the nearest.", "guest's nearest atoms' distances, Å": {"C": [1.89, 1.89, 1.89, 1.9], "Ti": [2.06, 2.06, 2.06, 2.06]}, "guest's Bader charge, e": 0.76, "guest's Bader volume, Å³": 2.0, "guest's moment, μB": 0.0, "relaxation volume, Å³": 8.4, "atoms around the guest (x y z from it, Å)": "C -1.09 1.09 1.09; C 1.09 1.09 -1.09; C 1.09 -1.09 1.09; C -1.09 -1.09 -1.09; Ti 1.19 1.19 1.19; Ti -1.19 -1.19 1.19; Ti -1.19 1.19 -1.19; Ti 1.19 -1.19 -1.19", "strain energy of the fixed cell, eV": 0.04}}}, "compared": {"Ti-rich (where C vacancies cost nothing)": {"lowest of these sites": {"r²SCAN": "interstitial", "PBEsol": "interstitial", "RPBE": "interstitial", "optB86b-vdW": "interstitial"}, "each route's highest saddle over the guest on its lowest site, eV": {"as an interstitial": {"r²SCAN": 1.56, "PBEsol": 1.55, "RPBE": 1.44, "optB86b-vdW": 1.53}, "by Ti vacancies": {"r²SCAN": 9.51, "PBEsol": 9.22, "RPBE": 7.68, "optB86b-vdW": 9.61}}, "lowest of these routes": {"r²SCAN": "as an interstitial", "PBEsol": "as an interstitial", "RPBE": "as an interstitial", "optB86b-vdW": "as an interstitial"}}, "C-rich": {"lowest of these sites": {"r²SCAN": "interstitial", "PBEsol": "interstitial", "RPBE": "Ti site", "optB86b-vdW": "interstitial"}, "each route's highest saddle over the guest on its lowest site, eV": {"as an interstitial": {"r²SCAN": 1.56, "PBEsol": 1.55, "RPBE": 1.65, "optB86b-vdW": 1.53}, "by Ti vacancies": {"r²SCAN": 7.9, "PBEsol": 7.88, "RPBE": 6.89, "optB86b-vdW": 7.89}}, "lowest of these routes": {"r²SCAN": "as an interstitial", "PBEsol": "as an interstitial", "RPBE": "as an interstitial", "optB86b-vdW": "as an interstitial"}}}, "notes_on_the_results": {"doubts": ["The route by Ti vacancies has doubts, which its own record lists."]}, "run_times": ["r²SCAN relaxation of the perfect supercell, in our DFT code (128 atoms): 61 s on 16 vCPUs (AMD EPYC).", "r²SCAN single points at the full cutoff, on the fine mesh with a search for lower electronic states, and on the coarse mesh, in our DFT code, 4 runs (128 to 129 atoms): 302 to 1,215 s each on 32 vCPUs (AMD EPYC, Intel Xeon).", "single points in PBEsol, RPBE, optB86b-vdW, in our DFT code, 3 runs (128 to 129 atoms): 114 to 362 s each on 8 vCPUs (AMD EPYC).", "relaxations of a reference crystal or molecule in each functional, in our DFT code, 8 runs (2 to 8 atoms): 4 to 13 s each on 8 vCPUs (AMD EPYC).", "a search for single sites' forms with the learned potential PET-OMat-S 1.0, which only proposes structures (128 atoms): 138 s on 4 vCPUs (AMD EPYC).", "r²SCAN relaxations of one site, in our DFT code (128 atoms): 120 s on 8 vCPUs (AMD EPYC).", "a search for forms and paths with the learned potential PET-OMat-S 1.0, which only proposes structures (129 atoms): 492 s on 8 vCPUs (AMD EPYC).", "a stretch of the search for the lowest path, which is many r²SCAN relaxations and elastic bands, in our DFT code (129 atoms): 862 s on 16 vCPUs (AMD EPYC)."]}